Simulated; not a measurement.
{"formula": "Ba3Sc2TaO9", "space_group": "P-3m1", "property": "relaxed structure and formation energy", "method": {"name": "r²SCAN", "program": "dft", "known_error": "On oxides and halides in our tests, it missed measured formation enthalpies by 0.07 eV per atom and volumes by 1% on average. Its competing phases and elements may have used any of our builds. Put on one zero, their energies agreed within 0.13 meV per atom in nine of ten, but about one magnetic run in fifty ended in another state."}, "notes": ["A learned potential took the relaxation's first steps, and DFT finished it. No distortion of lower symmetry was looked for, except any that an order of spins or orbitals brings, so the crystal may be unstable against one.", "The values with spin–orbit coupling rest on a further run, with no atom moved and the spins started along c. All the others leave it out.", "The hull is built from a list of measured and predicted phases of these elements, in the same method. Most of those were relaxed by a learned potential and then loosely by DFT, which in a few left the potential's cell as it was.", "In our tests the cohesive energies of 22 transition metals missed by 0.4 eV per atom on average, and a compound carries its elements' errors in proportion.", "The states at the Fermi level are averaged over about 0.1 eV.", "A label such as Ba1 counts that element's sites, in the structure's order.", "The formation energy is relative to bcc Ba, hcp Sc (ferromagnetic in r²SCAN, unlike the real metal; the moments lower that metal by about 40 meV per Sc atom), bcc Ta and O₂ molecules.", "Our list of phases has no other structure of this formula, so none was compared.", "r²SCAN can give a metal moments that are too large, or that the real one lacks, and can choose the wrong order."], "caution": "Some of these results are doubtful; see the notes after them.", "values": {"formation_energy_eV_per_atom": -3.352, "energy_above_hull_meV_per_atom": 31, "cohesive_energy_eV_per_atom": 6.53, "band_gap_eV": 0.0, "states_at_fermi_level_per_eV_per_atom": 0.29, "unenhanced_sommerfeld_coefficient_mJ_per_K2_per_mol_of_atoms": 0.69, "density_g_per_cm3": 6.45, "volume_Å3_per_atom": 14.19, "magnetic_order": "ferromagnetic", "kind_of_order_is_decided_in_this_method": false, "net_moment_μB_per_formula_unit": 1.0, "formation_energy_with_spin_orbit_eV_per_atom": -3.351, "band_gap_with_spin_orbit_eV": 0.0, "states_at_fermi_level_with_spin_orbit_per_eV_per_atom": 0.3, "dimensions_of_bonding": 3, "is_polar": false, "nearest_neighbours_Å": {"Ta–O": 1.99, "Sc–O": 2.08, "Ba–O": 2.91}, "neighbours": {"Ba1": "12 O (6 at 2.92 and 6 at 2.95 Å) [BaO₁₂ cuboctahedron]", "Ba2": "12 O (3 at 2.91, 6 at 2.92 and 3 at 2.95 Å) [BaO₁₂ cuboctahedron]", "Sc": "6 O (3 at 2.08 and 3 at 2.14 Å) [ScO₆ octahedron]", "Ta": "6 O at 1.99 Å [TaO₆ octahedron]", "O1": "2 Sc at 2.08 Å (180° apart) and 4 Ba (2 at 2.91 and 2 at 2.92 Å)", "O2": "1 Ta at 1.99 Å, 1 Sc at 2.14 Å (Ta–O–Sc 180°) and 4 Ba (2 at 2.92 and 2 at 2.95 Å)"}, "shortest_distances_of_other_pairs_Å": {"Ba–Sc": 3.56, "Ba–Ta": 3.59}, "lowest_mixture_of_other_formulas": [{"formula": "Ba2ScTaO6", "space_group": "Fm-3m", "share_of_atoms": 0.667, "formation_energy_eV_per_atom": -3.501, "structure_is_from": "the Materials Project"}, {"formula": "BaSc2O4", "space_group": "C2/c", "share_of_atoms": 0.233, "formation_energy_eV_per_atom": -3.602, "structure_is_from": "the Materials Project"}, {"formula": "BaO2", "space_group": "I4/mmm", "share_of_atoms": 0.1, "formation_energy_eV_per_atom": -2.087, "structure_is_from": "the Materials Project"}], "energy_above_that_mixture_meV_per_atom": 31}, "structure": {"cell": {"a": 5.843, "c": 7.201}, "sites": [["Ba", "1a", 0, 0, 0], ["Ba", "2d", "1/3", "2/3", 0.3292], ["Sc", "2d", "1/3", "2/3", 0.8308], ["Ta", "1b", 0, 0, 0.5], ["O", "3e", 0.5, 0, 0], ["O", "6i", 0.1612, 0.8388, 0.6593]], "relaxed_in": "r²SCAN", "before_relaxation": {"source": "a calculated one from the Alexandria database", "space_group": "P-3m1", "cell": {"a": 5.907, "c": 7.26}, "sites": [["Ba", "1a", 0, 0, 0], ["Ba", "2d", "1/3", "2/3", 0.3287], ["Sc", "2d", "1/3", "2/3", 0.8339], ["Ta", "1b", 0, 0, 0.5], ["O", "3e", 0.5, 0, 0], ["O", "6i", 0.1611, 0.8389, 0.6593]]}}, "notes_on_the_results": {"notes": ["Through its 12 O, Ba1 shares faces with 6 Ba, 6 Sc and 2 Ta, and corners with 12 Ba. Through its 12 O, Ba2 shares faces with 6 Ba, 5 Sc and 3 Ta, and corners with 12 Ba. Through its 6 O, Sc shares faces with 8 Ba, and corners with 3 Sc (Sc–O–Sc 180°) and 3 Ta. Through its 6 O, Ta shares faces with 8 Ba, and corners with 6 Sc.", "The magnetic order is undecided, since the lowest states are too close to rank with confidence.", "Its Fermi level lies about 0.2 eV below a gap of about 3.7 eV, with 1 hole between them for every 15 atoms. The crystal's carriers and moments are those of holes in its anions' p bands. A functional without exact exchange spreads such holes too far, and so can a hybrid on the same symmetric structure. A real crystal would probably trap them, on single anions or in bonds between two, and not be a magnetic metal."]}, "run_times": {"relaxation_and_ground_state": ["The learned potential PET-MAD, first guess at the structure, which DFT may not use (15 atoms): 11 s on 4 vCPUs (Intel Xeon).", "r²SCAN single point, 3 runs (15 atoms): from 10 s (144 k-points, light settings) to 15 s (144 k-points, spin-polarised, light settings) on 4 vCPUs (AMD EPYC), summing to 37 s.", "r²SCAN single point, 9 runs (spin-polarised): from 10 s to 38 s (both of those: 30 atoms, 72 k-points, light settings) on 16 vCPUs (AMD EPYC), summing to 3.2 min.", "r²SCAN relaxation (15 atoms, 243 k-points, spin-polarised, 6 steps): 22 s on 16 vCPUs (AMD EPYC).", "r²SCAN single point with band energies, 2 runs (15 atoms, 486 k-points, spin-polarised): 13 s (bands at 18 k-points) and 24 s (bands at 117 k-points) on 16 vCPUs (AMD EPYC).", "r²SCAN single point with density of states (15 atoms, 100 k-points, 800-point k-mesh for the density of states, spin-polarised): 16 s on 16 vCPUs (AMD EPYC).", "r²SCAN+SOC single point with density of states (15 atoms, 100 k-points, 800-point k-mesh for the density of states): 38 s on 16 vCPUs (AMD EPYC).", "Together these used 85 vCPU-minutes."]}}